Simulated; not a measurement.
{"material": "amorphous In₁₈Te₇₀Se₁₂", "nominal_atomic_percent": {"In": 18.0, "Se": 12.0, "Te": 70.0}, "how_its_cells_were_made": "A learned potential (a NEP) cooled 6 melts of about 100 atoms (starting temperature 1200 K) at 0.7 K/ps, under 0.3 GPa, and another, PET-MAD, annealed them. VASP, in r²SCAN+rVV10 without spin, then relaxed each glass's atoms and volume at 0 K. The melts were cooled under a load, which was chosen to bring six trial glasses near their measured densities. So fast a quench leaves more disorder than a real glass has, and the composition may really crystallise or unmix.", "cells": 6, "density": {"method": "The volume that VASP's r²SCAN+rVV10 gave after the learned potential's quench.", "known_error": "It was about 4% under the measured density in 32 chalcogenide glasses and films.", "g_per_cm3": 5.73}, "thermal_conductivity": {"method": "Calculated by the harmonic theory of Allen and Feldman, in r²SCAN+rVV10 without spin, by our plane-wave PAW DFT code. That relaxed each cell's atoms again at its volume, to 0.003 eV/Å, and found its force constants by perturbation theory, at 300 eV and Γ. They were interpolated to 4×4×4 wavevectors, with the long-ranged forces of the Born charges. Those forces are left out in cells 2, 4 and 5, and the levels there are smeared by 0.05 eV. A mode's diffusivity sums its couplings to the others by the heat flux, and we gave that sum's delta function a Gaussian's standard deviation of 0.28 to 0.29 meV, which is four spacings of the lower half of the modes. The modes have Bose–Einstein statistics, and the structure is frozen at every temperature. Anharmonicity, the long free paths of sound waves, any electrons' heat and a film's interfaces are left out.", "known_error": "It usually reads low, and it failed its check on changes. For about 35 chalcogenide glasses and films at room temperature, it gave a median of about 0.75 of the measured value, and 0.6 to 1.15 for eight in ten. Most bulk selenides read about 0.7, as did Ge₂Sb₂Te₅, the best-measured film, while one laboratory's films and two Te-rich glasses mostly read high. It followed the changes among bulk Ge–Ga–Se glasses, but among like tellurides it did worse than assuming none. Other temperatures are unchecked, and many such glasses soften or crystallise below 600 K.", "numerical_tests": "In tests on about ten chalcogenide cells, another k-point moved the value at 300 K by up to 4%, and the recommended 500 eV by about 1% at most. Leaving out the Born charges' forces lowered it by 2 to 6%. VASP's force constants, with our own sum, gave 7% more in one cell. Twice the atoms moved GeSe₂'s by −1 ± 3%.", "cautions": ["Some of these results are doubtful; see the notes after them."], "at_300_k_w_per_m_k": 0.142, "its_standard_error_over_the_cells": 0.004, "by_cell_at_300_k_w_per_m_k": {"1": 0.136, "2": 0.159, "3": 0.129, "4": 0.14, "5": 0.142, "6": 0.144}, "thermal_diffusivity_at_300_k_mm2_per_s": 0.121, "by_temperature_w_per_m_k": {"100 K": 0.133, "150 K": 0.138, "200 K": 0.14, "250 K": 0.141, "300 K": 0.142, "400 K": 0.142, "500 K": 0.142, "600 K": 0.143}, "notes_on_the_results": {"cautions": ["In cells 1 and 4, some interpolated modes away from Γ are imaginary, and are left out.", "Cell 4: Its response to a field was very uneven, or off by over 10% by the program's estimate, so it was run again without the field."]}}, "minimum_thermal_conductivity": {"method": "Cahill and Pohl's formula, for comparison, with the speeds of sound from Voigt's averages of VASP's r²SCAN+rVV10 elastic constants. For those a learned potential proposed how the ions follow a strain.", "known_error": "It reads high. For about 35 chalcogenides, the value at 300 K was a median 1.3 times the measured one, and 1.1 to 2.1 for eight in ten. Such cells' Young's moduli average about 14% under the measured ones, so the speeds are probably a little low.", "longitudinal_and_transverse_speeds_km_per_s": [2.26, 1.19], "at_300_k_w_per_m_k": 0.24, "at_high_temperature_w_per_m_k": 0.24}, "thermodynamics": {"method": "Our harmonic sums over the same r²SCAN+rVV10 modes of our DFT code, at constant volume.", "known_error": "They weren't checked against measurements. They leave out anharmonicity, expansion, the glass transition and the configurational entropy.", "heat_capacity_j_per_g_k": {"100 K": 0.174, "150 K": 0.191, "200 K": 0.198, "250 K": 0.202, "300 K": 0.204, "400 K": 0.206, "500 K": 0.207, "600 K": 0.207}, "vibrational_entropy_at_300_k_j_per_k_and_mole_of_atoms": 49.3, "zero_point_energy_mev_per_atom": 17.9}, "vibrations": {"method": "Our sums over the same harmonic r²SCAN+rVV10 modes and Allen–Feldman diffusivities of our DFT code, with the cells pooled. A participation ratio is 1 where all atoms share a mode's energy equally.", "known_error": "They weren't checked against measurements. In four cells of various glasses, VASP's wavenumbers agreed within about 5 cm⁻¹ (root mean square). So small a cell describes the lowest band poorly, and overstates a localised mode's participation ratio.", "columns": ["per cent of the modes", "their mean diffusivity in mm²/s", "per cent of the conductivity at 300 K", "their mean participation ratio at Γ", "per cent of the infrared intensity at Γ, by the Born charges of cells 1, 3 and 6"], "by_wavenumber_per_cm": {"0 to 20": [3.4, 0.455, 12.9, 0.37, 1.2], "20 to 40": [12.7, 0.257, 27.6, 0.5, 5.4], "40 to 60": [16.0, 0.181, 24.2, 0.5, 8.0], "60 to 80": [15.1, 0.127, 16.1, 0.42, 13.0], "80 to 100": [9.6, 0.08, 6.4, 0.27, 11.7], "100 to 120": [8.0, 0.057, 3.8, 0.22, 11.7], "120 to 140": [9.4, 0.052, 4.0, 0.24, 12.5], "140 to 160": [9.9, 0.037, 3.0, 0.22, 13.0], "160 to 180": [8.9, 0.022, 1.6, 0.15, 9.6], "180 to 200": [4.6, 0.011, 0.4, 0.08, 9.7], "200 to 220": [2.0, 0.004, 0.1, 0.04, 3.9], "220 to 240": [0.3, 0.0, 0.0, 0.03, 0.3]}}, "dielectric_response": {"method": "Perturbation theory in r²SCAN+rVV10 by our DFT code, on one shifted k-point, with the ions' part from the harmonic modes at Γ. One soft mode can dominate that part in a cell, so these are medians over cells 1, 3 and 6.", "known_error": "These weren't checked against measurements, and defect levels in a quenched cell's gap can inflate them. In 99 chalcogenide cells the electronic constant was a median 6% above that of a method in VASP, and the static one 9%. In cells 1, 3 and 6, the program warned that the k-points may be too few for this response.", "electronic_dielectric_constant": 15.6, "static_dielectric_constant": 34.5, "mean_born_charges_e": {"In": 3.09, "Se": -2.37, "Te": -0.39}}, "run_times": ["r²SCAN+rVV10 relaxation, perturbation theory with a field and Allen–Feldman sums in our DFT code, 4 runs (100 atoms): 3,173 to 3,980 s each on 16 vCPUs (AMD EPYC).", "r²SCAN+rVV10 relaxation, perturbation theory and Allen–Feldman sums in our DFT code, 3 runs (100 atoms): 3,100 to 3,718 s each on 16 vCPUs (AMD EPYC)."]}